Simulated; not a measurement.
{"material": "amorphous Hf₀.₈Ga₀.₂O₁.₉ on 4H-SiC", "family": "amorphous insulators on GaN and silicon carbide", "design": {"channel": "4H-SiC", "host": "Hf", "guest": "Ga", "share": 0.2, "nitrogen": 0}, "what": "one periodic stack of amorphous Hf₀.₈Ga₀.₂O₁.₉ and 4H-SiC(0001), with two interfaces", "formula": "Ga6Hf24C120H24O69Si120", "method": "Quenched from the melt with the learned potential PET-MAD, and partly relaxed in r²SCAN with the channel's inner planes held. The barriers use this stack's line-up, HSE06 edges for the channel, and dielectric-dependent PBE0 edges for the vibrating glass. The channel is two mirrored halves, whose backs are capped with hydrogen and face each other across a gap.", "check_against_measurements": {"summary": "Barriers for holes were compared with 18 photoemission values from three groups, mostly of simple oxides on GaN. A change of insulator within one group's values was 0.63 eV off, against 1.03 eV for predicting no change, but among the metal oxides alone it was hardly better than predicting no change. Barriers for electrons failed the same check (1.6 eV off, no better than no change), and oxynitrides, the interface's own dipole and the other properties are unchecked.", "properties": {"barrier for holes": {"bar": "missed, with an error in a change of 0.63 eV, where 0.5 was allowed and predicting no change gives 1.03", "least_change_taken_as_resolved": "0.65 eV"}}, "failed": {"barrier for electrons": "an error in a change of 1.63 eV, against a bar of 0.50 and 1.60 for predicting no change"}}, "known_limit": "Against 12 measured cases on GaN and SiC, ten of this method's conduction edges were within about 0.8 eV, as often high as low. MgO's was about 3 eV too low, and that of an oxide of Al and Ti 1.5 eV too high. So a change in the barrier for electrons between insulators was no better than predicting none.", "caveats": ["By our own rule, a cell is partly crystallised if its cations' strongest Bragg peak is over half a perfect crystal's. Glassy ones have 0.15 to 0.4 of it, and some lie between.", "The hybrid's gaps of these glasses can miss those of real films by about 2 eV either way. Silica's is 9.9 eV against a measured 8.9 (Afanas'ev and Stesmans, 2000), and MgO's barriers on GaN are 2.3 eV for holes and 0.1 for electrons, against a measured 1.2 and 2.8 (Supardan and colleagues, 2019)."], "against_photoemission": "This very pair wasn't compared. In the check's HfO₂ on 4H-SiC, the insulator's conduction edge over the channel's valence edge is 0.23 eV above one group's measured value, and the barrier for holes is 0.57 eV above one group's measured value. This design may miss by another amount.", "quench_ps": 13.8, "partly_crystallised": false, "strongest_bragg_peak_of_the_cations": 0.309, "barriers_ev": {"electrons": 0.387, "holes": 2.195}, "r2scan_gap_at_one_k_point_ev": 3.001, "largest_force_left_ev_angstrom": 0.091, "structure_from_learned_potential": {"lattice_angstrom": [[9.228, 5.328, 0.0], [-9.228, 5.328, 0.0], [0.0, 0.0, 42.972]], "sites_fractional": [["Si", 0.9992, 0.4991, 0.6372], ["Si", 0.1636, 0.832, 0.6398], ["Si", 0.0009, 0.0039, 0.6366], ["Si", 0.1684, 0.3371, 0.6379], ["Si", 0.3324, 0.6712, 0.6361], ["Si", 0.3348, 0.1725, 0.6396], ["Si", 0.502, 0.5074, 0.639], ["Si", 0.6649, 0.8354, 0.6377], ["Si", 0.4993, 0.0064, 0.6386], ["Si", 0.666, 0.338, 0.64], ["Si", 0.8357, 0.6671, 0.6362], ["Si", 0.833, 0.1677, 0.6376], ["C", 0.1645, 0.6683, 0.6228], ["C", 0.3307, 0.0024, 0.6252], ["C", 0.1695, 0.1706, 0.6233], ["C", 0.3353, 0.504, 0.6232], ["C", 0.5, 0.8392, 0.6231], ["C", 0.5004, 0.338, 0.6246], ["C", 0.6679, 0.6699, 0.6233], ["C", 0.8325, 0.001, 0.6229], ["C", 0.6665, 0.1717, 0.6239], ["C", 0.8322, 0.4984, 0.6229], ["C", 0.0014, 0.836, 0.6233], ["C", 0.0004, 0.3334, 0.6233], ["Si", 0.1661, 0.6671, 0.5791], ["Si", 0.3326, 0.0003, 0.5801], ["Si", 0.1677, 0.1675, 0.5793], ["Si", 0.3339, 0.5004, 0.5792], ["Si", 0.5003, 0.8349, 0.5792], ["Si", 0.4999, 0.3341, 0.5799], ["Si", 0.6666, 0.6671, 0.5793], ["Si", 0.8329, 0.9999, 0.5791], ["Si", 0.6666, 0.168, 0.5797], ["Si", 0.8325, 0.4988, 0.5791], ["Si", 0.0006, 0.8337, 0.5793], ["Si", 1.0, 0.3332, 0.5793], ["C", 0.1667, 0.5, 0.5646], ["C", 0.3333, 0.8333, 0.5646], ["C", 0.1667, 1.0, 0.5646], ["C", 0.3333, 0.3333, 0.5646], ["C", 0.5, 0.6667, 0.5646], ["C", 0.5, 0.1667, 0.5646], ["C", 0.6667, 0.5, 0.5646], ["C", 0.8333, 0.8333, 0.5646], ["C", 0.6667, 1.0, 0.5646], ["C", 0.8333, 0.3333, 0.5646], ["C", 0.0, 0.6667, 0.5646], ["C", 0.0, 0.1667, 0.5646], ["Si", 0.1667, 0.5, 0.5205], ["Si", 0.3333, 0.8333, 0.5205], ["Si", 0.1667, 1.0, 0.5205], ["Si", 0.3333, 0.3333, 0.5205], ["Si", 0.5, 0.6667, 0.5205], ["Si", 0.5, 0.1667, 0.5205], ["Si", 0.6667, 0.5, 0.5205], ["Si", 0.8333, 0.8333, 0.5205], ["Si", 0.6667, 1.0, 0.5205], ["Si", 0.8333, 0.3333, 0.5205], ["Si", 0.0, 0.6667, 0.5205], ["Si", 0.0, 0.1667, 0.5205], ["C", 0.1667, 0.6667, 0.5059], ["C", 0.3333, 0.0, 0.5059], ["C", 0.1667, 0.1667, 0.5059], ["C", 0.3333, 0.5, 0.5059], ["C", 0.5, 0.8333, 0.5059], ["C", 0.5, 0.3333, 0.5059], ["C", 0.6667, 0.6667, 0.5059], ["C", 0.8333, 0.0, 0.5059], ["C", 0.6667, 0.1667, 0.5059], ["C", 0.8333, 0.5, 0.5059], ["C", 0.0, 0.8333, 0.5059], ["C", 0.0, 0.3333, 0.5059], ["Si", 0.1667, 0.6667, 0.4619], ["Si", 0.3333, 0.0, 0.4619], ["Si", 0.1667, 0.1667, 0.4619], ["Si", 0.3333, 0.5, 0.4619], ["Si", 0.5, 0.8333, 0.4619], ["Si", 0.5, 0.3333, 0.4619], ["Si", 0.6667, 0.6667, 0.4619], ["Si", 0.8333, 0.0, 0.4619], ["Si", 0.6667, 0.1667, 0.4619], ["Si", 0.8333, 0.5, 0.4619], ["Si", 0.0, 0.8333, 0.4619], ["Si", 0.0, 0.3333, 0.4619], ["C", 1.0, 0.5, 0.4474], ["C", 0.1667, 0.8333, 0.4474], ["C", 0.0, 0.0, 0.4474], ["C", 0.1667, 0.3333, 0.4474], ["C", 0.3333, 0.6667, 0.4474], ["C", 0.3333, 0.1667, 0.4474], ["C", 0.5, 0.5, 0.4474], ["C", 0.6667, 0.8333, 0.4474], ["C", 0.5, 1.0, 0.4474], ["C", 0.6667, 0.3333, 0.4474], ["C", 0.8333, 0.6667, 0.4474], ["C", 0.8333, 0.1667, 0.4474], ["Si", 1.0, 0.5, 0.4034], ["Si", 0.1667, 0.8333, 0.4034], ["Si", 0.0, 0.0, 0.4034], ["Si", 0.1667, 0.3333, 0.4034], ["Si", 0.3333, 0.6667, 0.4034], ["Si", 0.3333, 0.1667, 0.4034], ["Si", 0.5, 0.5, 0.4034], ["Si", 0.6667, 0.8333, 0.4034], ["Si", 0.5, 1.0, 0.4034], ["Si", 0.6667, 0.3333, 0.4034], ["Si", 0.8333, 0.6667, 0.4034], ["Si", 0.8333, 0.1667, 0.4034], ["C", 0.1667, 0.6667, 0.3887], ["C", 0.3333, 0.0, 0.3887], ["C", 0.1667, 0.1667, 0.3887], ["C", 0.3333, 0.5, 0.3887], ["C", 0.5, 0.8333, 0.3887], ["C", 0.5, 0.3333, 0.3887], ["C", 0.6667, 0.6667, 0.3887], ["C", 0.8333, 0.0, 0.3887], ["C", 0.6667, 0.1667, 0.3887], ["C", 0.8333, 0.5, 0.3887], ["C", 0.0, 0.8333, 0.3887], ["C", 0.0, 0.3333, 0.3887], ["H", 0.1667, 0.6667, 0.3638], ["H", 0.3333, 0.0, 0.3638], ["H", 0.1667, 0.1667, 0.3638], ["H", 0.3333, 0.5, 0.3638], ["H", 0.5, 0.8333, 0.3638], ["H", 0.5, 0.3333, 0.3638], ["H", 0.6667, 0.6667, 0.3638], ["H", 0.8333, 0.0, 0.3638], ["H", 0.6667, 0.1667, 0.3638], ["H", 0.8333, 0.5, 0.3638], ["H", 0.0, 0.8333, 0.3638], ["H", 0.0, 0.3333, 0.3638], ["Si", 0.9981, 0.5004, 0.0001], ["Si", 0.1673, 0.833, 0.0002], ["Si", 0.0003, 0.005, 0.9999], ["Si", 0.1679, 0.3354, 0.0006], ["Si", 0.3318, 0.6642, 0.9993], ["Si", 0.3306, 0.1655, 0.0005], ["Si", 0.4993, 0.5014, 0.0001], ["Si", 0.6695, 0.8333, 0.0005], ["Si", 0.4984, 0.0014, 0.9997], ["Si", 0.6663, 0.3321, 0.0003], ["Si", 0.8315, 0.663, 0.9982], ["Si", 0.8309, 0.1679, 0.0016], ["C", 0.1657, 0.6662, 0.0145], ["C", 0.3312, 0.9993, 0.0149], ["C", 0.1663, 0.1676, 0.0152], ["C", 0.3338, 0.501, 0.015], ["C", 0.5001, 0.833, 0.0132], ["C", 0.4984, 0.3327, 0.0139], ["C", 0.6681, 0.6664, 0.0147], ["C", 0.8333, 0.0008, 0.0153], ["C", 0.6639, 0.1658, 0.0154], ["C", 0.8328, 0.5001, 0.0147], ["C", 0.9988, 0.8336, 0.0124], ["C", 0.9999, 0.3352, 0.0144], ["Si", 0.1665, 0.6665, 0.0585], ["Si", 0.3329, 0.9999, 0.0587], ["Si", 0.1666, 0.1667, 0.0588], ["Si", 0.3334, 0.5003, 0.0586], ["Si", 0.5001, 0.8332, 0.058], ["Si", 0.4996, 0.3332, 0.0583], ["Si", 0.6672, 0.6666, 0.0585], ["Si", 0.8333, 0.9999, 0.0589], ["Si", 0.6658, 0.1664, 0.0588], ["Si", 0.8334, 0.5003, 0.0585], ["Si", 0.9995, 0.8333, 0.0578], ["Si", 0.0001, 0.3341, 0.0586], ["C", 0.1667, 0.5, 0.0731], ["C", 0.3333, 0.8333, 0.0731], ["C", 0.1667, 1.0, 0.0731], ["C", 0.3333, 0.3333, 0.0731], ["C", 0.5, 0.6667, 0.0731], ["C", 0.5, 0.1667, 0.0731], ["C", 0.6667, 0.5, 0.0731], ["C", 0.8333, 0.8333, 0.0731], ["C", 0.6667, 1.0, 0.0731], ["C", 0.8333, 0.3333, 0.0731], ["C", 0.0, 0.6667, 0.0731], ["C", 0.0, 0.1667, 0.0731], ["Si", 0.1667, 0.5, 0.1172], ["Si", 0.3333, 0.8333, 0.1172], ["Si", 0.1667, 1.0, 0.1172], ["Si", 0.3333, 0.3333, 0.1172], ["Si", 0.5, 0.6667, 0.1172], ["Si", 0.5, 0.1667, 0.1172], ["Si", 0.6667, 0.5, 0.1172], ["Si", 0.8333, 0.8333, 0.1172], ["Si", 0.6667, 1.0, 0.1172], ["Si", 0.8333, 0.3333, 0.1172], ["Si", 0.0, 0.6667, 0.1172], ["Si", 0.0, 0.1667, 0.1172], ["C", 0.1667, 0.6667, 0.1319], ["C", 0.3333, 0.0, 0.1319], ["C", 0.1667, 0.1667, 0.1319], ["C", 0.3333, 0.5, 0.1319], ["C", 0.5, 0.8333, 0.1319], ["C", 0.5, 0.3333, 0.1319], ["C", 0.6667, 0.6667, 0.1319], ["C", 0.8333, 0.0, 0.1319], ["C", 0.6667, 0.1667, 0.1319], ["C", 0.8333, 0.5, 0.1319], ["C", 0.0, 0.8333, 0.1319], ["C", 0.0, 0.3333, 0.1319], ["Si", 0.1667, 0.6667, 0.1758], ["Si", 0.3333, 0.0, 0.1758], ["Si", 0.1667, 0.1667, 0.1758], ["Si", 0.3333, 0.5, 0.1758], ["Si", 0.5, 0.8333, 0.1758], ["Si", 0.5, 0.3333, 0.1758], ["Si", 0.6667, 0.6667, 0.1758], ["Si", 0.8333, 0.0, 0.1758], ["Si", 0.6667, 0.1667, 0.1758], ["Si", 0.8333, 0.5, 0.1758], ["Si", 0.0, 0.8333, 0.1758], ["Si", 0.0, 0.3333, 0.1758], ["C", 1.0, 0.5, 0.1903], ["C", 0.1667, 0.8333, 0.1903], ["C", 0.0, 0.0, 0.1903], ["C", 0.1667, 0.3333, 0.1903], ["C", 0.3333, 0.6667, 0.1903], ["C", 0.3333, 0.1667, 0.1903], ["C", 0.5, 0.5, 0.1903], ["C", 0.6667, 0.8333, 0.1903], ["C", 0.5, 1.0, 0.1903], ["C", 0.6667, 0.3333, 0.1903], ["C", 0.8333, 0.6667, 0.1903], ["C", 0.8333, 0.1667, 0.1903], ["Si", 1.0, 0.5, 0.2344], ["Si", 0.1667, 0.8333, 0.2344], ["Si", 0.0, 0.0, 0.2344], ["Si", 0.1667, 0.3333, 0.2344], ["Si", 0.3333, 0.6667, 0.2344], ["Si", 0.3333, 0.1667, 0.2344], ["Si", 0.5, 0.5, 0.2344], ["Si", 0.6667, 0.8333, 0.2344], ["Si", 0.5, 1.0, 0.2344], ["Si", 0.6667, 0.3333, 0.2344], ["Si", 0.8333, 0.6667, 0.2344], ["Si", 0.8333, 0.1667, 0.2344], ["C", 0.1667, 0.6667, 0.249], ["C", 0.3333, 0.0, 0.249], ["C", 0.1667, 0.1667, 0.249], ["C", 0.3333, 0.5, 0.249], ["C", 0.5, 0.8333, 0.249], ["C", 0.5, 0.3333, 0.249], ["C", 0.6667, 0.6667, 0.249], ["C", 0.8333, 0.0, 0.249], ["C", 0.6667, 0.1667, 0.249], ["C", 0.8333, 0.5, 0.249], ["C", 0.0, 0.8333, 0.249], ["C", 0.0, 0.3333, 0.249], ["H", 0.1667, 0.6667, 0.2739], ["H", 0.3333, 0.0, 0.2739], ["H", 0.1667, 0.1667, 0.2739], ["H", 0.3333, 0.5, 0.2739], ["H", 0.5, 0.8333, 0.2739], ["H", 0.5, 0.3333, 0.2739], ["H", 0.6667, 0.6667, 0.2739], ["H", 0.8333, 0.0, 0.2739], ["H", 0.6667, 0.1667, 0.2739], ["H", 0.8333, 0.5, 0.2739], ["H", 0.0, 0.8333, 0.2739], ["H", 0.0, 0.3333, 0.2739], ["Hf", 0.9974, 0.2552, 0.8631], ["O", 0.529, 0.6856, 0.8383], ["O", 0.4827, 0.0072, 0.9622], ["Hf", 0.652, 0.6508, 0.9329], ["Hf", 0.7283, 0.8044, 0.7635], ["O", 0.5034, 0.1706, 0.9026], ["Hf", 0.8328, 0.0249, 0.9355], ["O", 0.9324, 0.5826, 0.8084], ["O", 0.6785, 0.335, 0.9628], ["Hf", 0.6481, 0.1169, 0.8829], ["O", 0.666, 0.4889, 0.9079], ["O", 0.6446, 0.1412, 0.7318], ["O", 0.8405, 0.6529, 0.6736], ["O", 0.6745, 0.2313, 0.8003], ["O", 0.6515, 0.9725, 0.9092], ["O", 0.3849, 0.1472, 0.8498], ["O", 0.6722, 0.4533, 0.8446], ["Hf", 0.2438, 0.1948, 0.8258], ["O", 0.887, 0.5703, 0.7348], ["Hf", 0.0042, 0.9067, 0.8768], ["O", 0.0041, 0.5974, 0.9015], ["O", 0.4017, 0.9313, 0.7908], ["O", 0.5689, 0.6255, 0.7347], ["O", 0.3123, 0.3973, 0.7282], ["Ga", 0.9317, 0.9536, 0.7108], ["O", 0.8279, 0.7684, 0.7237], ["O", 0.1159, 0.8165, 0.8574], ["O", 0.2417, 0.6951, 0.8241], ["O", 0.4039, 0.4015, 0.8407], ["Hf", 0.3225, 0.9292, 0.8353], ["Hf", 0.8162, 0.449, 0.9296], ["O", 0.7997, 0.9868, 0.7327], ["O", 0.5061, 0.5169, 0.9624], ["O", 0.1612, 0.0096, 0.9102], ["O", 0.2064, 0.5977, 0.7307], ["O", 0.6554, 0.8393, 0.676], ["O", 0.7994, 0.0838, 0.8586], ["Hf", 0.7007, 0.5586, 0.708], ["Hf", 0.1846, 0.2032, 0.9319], ["O", 0.3151, 0.1534, 0.9618], ["Hf", 0.0681, 0.6435, 0.707], ["O", 0.6814, 0.9346, 0.7886], ["Hf", 0.6677, 0.0077, 0.7014], ["Hf", 0.4542, 0.4344, 0.7632], ["O", 0.3327, 0.6751, 0.6738], ["O", 0.832, 0.8612, 0.9064], ["O", 0.8077, 0.2948, 0.9028], ["Hf", 0.4965, 0.3385, 0.8781], ["O", 0.1763, 0.3345, 0.963], ["Hf", 0.2108, 0.0137, 0.7609], ["Ga", 0.6631, 0.6152, 0.8305], ["O", 0.6395, 0.595, 0.7883], ["Hf", 0.3917, 0.601, 0.709], ["O", 0.6551, 0.3476, 0.6791], ["Hf", 0.6063, 0.06, 0.7751], ["Ga", 0.9477, 0.6836, 0.7719], ["Hf", 0.3141, 0.5357, 0.8328], ["O", 0.1779, 0.8298, 0.961], ["Ga", 0.5169, 0.1996, 0.7078], ["O", 0.8245, 0.1628, 0.964], ["O", 0.1507, 0.8128, 0.6781], ["O", 0.4726, 0.8076, 0.7384], ["O", 0.1793, 0.3441, 0.6758], ["O", 0.1403, 0.3211, 0.8262], ["O", 0.336, 0.3253, 0.9021], ["O", 0.8208, 0.6461, 0.9596], ["O", 0.508, 0.026, 0.6772], ["O", 0.3461, 0.5645, 0.7853], ["Hf", 0.1781, 0.674, 0.9338], ["O", 0.9962, 0.5112, 0.961], ["O", 0.1096, 0.08, 0.7305], ["O", 0.0013, 0.0274, 0.9615], ["O", 0.1717, 0.5032, 0.8698], ["O", 0.0641, 0.0888, 0.8547], ["O", 0.9999, 0.4973, 0.6752], ["O", 0.5465, 0.6818, 0.8993], ["O", 0.8028, 0.7825, 0.8506], ["Hf", 0.0576, 0.5971, 0.8546], ["O", 0.5138, 0.5288, 0.6779], ["O", 0.0167, 0.024, 0.6742], ["O", 0.6903, 0.8349, 0.9619], ["O", 0.308, 0.2386, 0.7809], ["O", 0.1453, 0.7862, 0.7571], ["O", 0.3791, 0.079, 0.7369], ["O", 0.5637, 0.3745, 0.7347], ["O", 0.0054, 0.1801, 0.9081], ["Ga", 0.218, 0.2307, 0.7014], ["O", 0.822, 0.1533, 0.6756], ["O", 0.5057, 0.9507, 0.8546], ["Hf", 0.6559, 0.8394, 0.87], ["Hf", 0.3088, 0.7249, 0.7688], ["O", 0.3049, 0.8368, 0.9071], ["O", 0.2009, 0.9953, 0.8082], ["O", 0.3437, 0.1858, 0.6791], ["Ga", 0.7811, 0.4003, 0.8191], ["Hf", 0.3483, 0.013, 0.9309], ["O", 0.3147, 0.6542, 0.9614], ["O", 0.9192, 0.8374, 0.7794], ["O", 0.9104, 0.3829, 0.846]]}, "structure_after_r2scan": {"lattice_angstrom": [[9.228, 5.328, 0.0], [-9.228, 5.328, 0.0], [0.0, 0.0, 42.972]], "sites_fractional": [["Si", 0.0012, 0.4989, 0.6375], ["Si", 0.1649, 0.8298, 0.6399], ["Si", 0.0017, 0.0031, 0.6374], ["Si", 0.1715, 0.3364, 0.6371], ["Si", 0.3346, 0.6693, 0.6363], ["Si", 0.3365, 0.1681, 0.6392], ["Si", 0.5025, 0.503, 0.6372], ["Si", 0.6676, 0.8352, 0.6373], ["Si", 0.5023, 0.0041, 0.6389], ["Si", 0.667, 0.3353, 0.6395], ["Si", 0.8354, 0.6651, 0.6367], ["Si", 0.8366, 0.1687, 0.6369], ["C", 0.1665, 0.6672, 0.623], ["C", 0.3328, 0.9994, 0.6252], ["C", 0.17, 0.1681, 0.6237], ["C", 0.3362, 0.5023, 0.6225], ["C", 0.5013, 0.8371, 0.6232], ["C", 0.501, 0.3343, 0.6239], ["C", 0.6689, 0.6684, 0.623], ["C", 0.8355, 0.0012, 0.6227], ["C", 0.6685, 0.1699, 0.6238], ["C", 0.8339, 0.4977, 0.623], ["C", 0.0019, 0.8353, 0.6241], ["C", 0.0036, 0.3341, 0.6232], ["Si", 0.1663, 0.667, 0.5792], ["Si", 0.3329, 0.9994, 0.5801], ["Si", 0.1675, 0.1669, 0.5793], ["Si", 0.3338, 0.5002, 0.5788], ["Si", 0.5002, 0.8345, 0.5793], ["Si", 0.5001, 0.3332, 0.5796], ["Si", 0.6669, 0.667, 0.5791], ["Si", 0.8337, 0.9999, 0.579], ["Si", 0.6668, 0.1675, 0.5796], ["Si", 0.8329, 0.4987, 0.5792], ["Si", 0.0005, 0.8337, 0.5796], ["Si", 0.0007, 0.3335, 0.5791], ["C", 0.1667, 0.5, 0.5646], ["C", 0.3333, 0.8333, 0.5646], ["C", 0.1667, 1.0, 0.5646], ["C", 0.3333, 0.3333, 0.5646], ["C", 0.5, 0.6667, 0.5646], ["C", 0.5, 0.1667, 0.5646], ["C", 0.6667, 0.5, 0.5646], ["C", 0.8333, 0.8333, 0.5646], ["C", 0.6667, 1.0, 0.5646], ["C", 0.8333, 0.3333, 0.5646], ["C", 0.0, 0.6667, 0.5646], ["C", 0.0, 0.1667, 0.5646], ["Si", 0.1667, 0.5, 0.5205], ["Si", 0.3333, 0.8333, 0.5205], ["Si", 0.1667, 1.0, 0.5205], ["Si", 0.3333, 0.3333, 0.5205], ["Si", 0.5, 0.6667, 0.5205], ["Si", 0.5, 0.1667, 0.5205], ["Si", 0.6667, 0.5, 0.5205], ["Si", 0.8333, 0.8333, 0.5205], ["Si", 0.6667, 1.0, 0.5205], ["Si", 0.8333, 0.3333, 0.5205], ["Si", 0.0, 0.6667, 0.5205], ["Si", 0.0, 0.1667, 0.5205], ["C", 0.1667, 0.6667, 0.5059], ["C", 0.3333, 0.0, 0.5059], ["C", 0.1667, 0.1667, 0.5059], ["C", 0.3333, 0.5, 0.5059], ["C", 0.5, 0.8333, 0.5059], ["C", 0.5, 0.3333, 0.5059], ["C", 0.6667, 0.6667, 0.5059], ["C", 0.8333, 0.0, 0.5059], ["C", 0.6667, 0.1667, 0.5059], ["C", 0.8333, 0.5, 0.5059], ["C", 0.0, 0.8333, 0.5059], ["C", 0.0, 0.3333, 0.5059], ["Si", 0.1667, 0.6667, 0.4619], ["Si", 0.3333, 0.0, 0.4619], ["Si", 0.1667, 0.1667, 0.4619], ["Si", 0.3333, 0.5, 0.4619], ["Si", 0.5, 0.8333, 0.4619], ["Si", 0.5, 0.3333, 0.4619], ["Si", 0.6667, 0.6667, 0.4619], ["Si", 0.8333, 0.0, 0.4619], ["Si", 0.6667, 0.1667, 0.4619], ["Si", 0.8333, 0.5, 0.4619], ["Si", 0.0, 0.8333, 0.4619], ["Si", 0.0, 0.3333, 0.4619], ["C", 1.0, 0.5, 0.4474], ["C", 0.1667, 0.8333, 0.4474], ["C", 0.0, 0.0, 0.4474], ["C", 0.1667, 0.3333, 0.4474], ["C", 0.3333, 0.6667, 0.4474], ["C", 0.3333, 0.1667, 0.4474], ["C", 0.5, 0.5, 0.4474], ["C", 0.6667, 0.8333, 0.4474], ["C", 0.5, 1.0, 0.4474], ["C", 0.6667, 0.3333, 0.4474], ["C", 0.8333, 0.6667, 0.4474], ["C", 0.8333, 0.1667, 0.4474], ["Si", 1.0, 0.5, 0.4034], ["Si", 0.1667, 0.8333, 0.4034], ["Si", 0.0, 0.0, 0.4034], ["Si", 0.1667, 0.3333, 0.4034], ["Si", 0.3333, 0.6667, 0.4034], ["Si", 0.3333, 0.1667, 0.4034], ["Si", 0.5, 0.5, 0.4034], ["Si", 0.6667, 0.8333, 0.4034], ["Si", 0.5, 1.0, 0.4034], ["Si", 0.6667, 0.3333, 0.4034], ["Si", 0.8333, 0.6667, 0.4034], ["Si", 0.8333, 0.1667, 0.4034], ["C", 0.1667, 0.6667, 0.3887], ["C", 0.3333, 0.0, 0.3887], ["C", 0.1667, 0.1667, 0.3887], ["C", 0.3333, 0.5, 0.3887], ["C", 0.5, 0.8333, 0.3887], ["C", 0.5, 0.3333, 0.3887], ["C", 0.6667, 0.6667, 0.3887], ["C", 0.8333, 0.0, 0.3887], ["C", 0.6667, 0.1667, 0.3887], ["C", 0.8333, 0.5, 0.3887], ["C", 0.0, 0.8333, 0.3887], ["C", 0.0, 0.3333, 0.3887], ["H", 0.1667, 0.6667, 0.3638], ["H", 0.3333, 0.0, 0.3638], ["H", 0.1667, 0.1667, 0.3638], ["H", 0.3333, 0.5, 0.3638], ["H", 0.5, 0.8333, 0.3638], ["H", 0.5, 0.3333, 0.3638], ["H", 0.6667, 0.6667, 0.3638], ["H", 0.8333, 0.0, 0.3638], ["H", 0.6667, 0.1667, 0.3638], ["H", 0.8333, 0.5, 0.3638], ["H", 0.0, 0.8333, 0.3638], ["H", 0.0, 0.3333, 0.3638], ["Si", 0.9962, 0.4981, 0.0001], ["Si", 0.1657, 0.831, 0.0], ["Si", 0.9985, 0.0027, 0.9996], ["Si", 0.1664, 0.3333, 0.0002], ["Si", 0.3303, 0.6625, 0.9993], ["Si", 0.3291, 0.1634, 0.0003], ["Si", 0.4978, 0.4995, 0.9999], ["Si", 0.6675, 0.8308, 0.0002], ["Si", 0.497, 0.9995, 0.9994], ["Si", 0.6651, 0.3301, 0.0002], ["Si", 0.8297, 0.6609, 0.998], ["Si", 0.8292, 0.1652, 0.0012], ["C", 0.1643, 0.6646, 0.0145], ["C", 0.3302, 0.9978, 0.0148], ["C", 0.165, 0.1658, 0.015], ["C", 0.3322, 0.4992, 0.0148], ["C", 0.499, 0.8315, 0.013], ["C", 0.4973, 0.3311, 0.0136], ["C", 0.6666, 0.6646, 0.0145], ["C", 0.8317, 0.9987, 0.015], ["C", 0.663, 0.164, 0.0152], ["C", 0.8313, 0.4984, 0.0146], ["C", 0.9974, 0.8319, 0.0122], ["C", 0.9985, 0.3329, 0.0141], ["Si", 0.1662, 0.6661, 0.0584], ["Si", 0.3327, 0.9996, 0.0586], ["Si", 0.1663, 0.1664, 0.0586], ["Si", 0.3332, 0.5, 0.0585], ["Si", 0.4999, 0.8329, 0.0579], ["Si", 0.4993, 0.3328, 0.0582], ["Si", 0.667, 0.6662, 0.0583], ["Si", 0.833, 0.9995, 0.0587], ["Si", 0.6657, 0.166, 0.0587], ["Si", 0.833, 0.5, 0.0584], ["Si", 0.9992, 0.8329, 0.0577], ["Si", 0.9998, 0.3335, 0.0584], ["C", 0.1667, 0.5, 0.0731], ["C", 0.3333, 0.8333, 0.0731], ["C", 0.1667, 1.0, 0.0731], ["C", 0.3333, 0.3333, 0.0731], ["C", 0.5, 0.6667, 0.0731], ["C", 0.5, 0.1667, 0.0731], ["C", 0.6667, 0.5, 0.0731], ["C", 0.8333, 0.8333, 0.0731], ["C", 0.6667, 1.0, 0.0731], ["C", 0.8333, 0.3333, 0.0731], ["C", 0.0, 0.6667, 0.0731], ["C", 0.0, 0.1667, 0.0731], ["Si", 0.1667, 0.5, 0.1172], ["Si", 0.3333, 0.8333, 0.1172], ["Si", 0.1667, 1.0, 0.1172], ["Si", 0.3333, 0.3333, 0.1172], ["Si", 0.5, 0.6667, 0.1172], ["Si", 0.5, 0.1667, 0.1172], ["Si", 0.6667, 0.5, 0.1172], ["Si", 0.8333, 0.8333, 0.1172], ["Si", 0.6667, 1.0, 0.1172], ["Si", 0.8333, 0.3333, 0.1172], ["Si", 0.0, 0.6667, 0.1172], ["Si", 0.0, 0.1667, 0.1172], ["C", 0.1667, 0.6667, 0.1319], ["C", 0.3333, 0.0, 0.1319], ["C", 0.1667, 0.1667, 0.1319], ["C", 0.3333, 0.5, 0.1319], ["C", 0.5, 0.8333, 0.1319], ["C", 0.5, 0.3333, 0.1319], ["C", 0.6667, 0.6667, 0.1319], ["C", 0.8333, 0.0, 0.1319], ["C", 0.6667, 0.1667, 0.1319], ["C", 0.8333, 0.5, 0.1319], ["C", 0.0, 0.8333, 0.1319], ["C", 0.0, 0.3333, 0.1319], ["Si", 0.1667, 0.6667, 0.1758], ["Si", 0.3333, 0.0, 0.1758], ["Si", 0.1667, 0.1667, 0.1758], ["Si", 0.3333, 0.5, 0.1758], ["Si", 0.5, 0.8333, 0.1758], ["Si", 0.5, 0.3333, 0.1758], ["Si", 0.6667, 0.6667, 0.1758], ["Si", 0.8333, 0.0, 0.1758], ["Si", 0.6667, 0.1667, 0.1758], ["Si", 0.8333, 0.5, 0.1758], ["Si", 0.0, 0.8333, 0.1758], ["Si", 0.0, 0.3333, 0.1758], ["C", 1.0, 0.5, 0.1903], ["C", 0.1667, 0.8333, 0.1903], ["C", 0.0, 0.0, 0.1903], ["C", 0.1667, 0.3333, 0.1903], ["C", 0.3333, 0.6667, 0.1903], ["C", 0.3333, 0.1667, 0.1903], ["C", 0.5, 0.5, 0.1903], ["C", 0.6667, 0.8333, 0.1903], ["C", 0.5, 1.0, 0.1903], ["C", 0.6667, 0.3333, 0.1903], ["C", 0.8333, 0.6667, 0.1903], ["C", 0.8333, 0.1667, 0.1903], ["Si", 1.0, 0.5, 0.2344], ["Si", 0.1667, 0.8333, 0.2344], ["Si", 0.0, 0.0, 0.2344], ["Si", 0.1667, 0.3333, 0.2344], ["Si", 0.3333, 0.6667, 0.2344], ["Si", 0.3333, 0.1667, 0.2344], ["Si", 0.5, 0.5, 0.2344], ["Si", 0.6667, 0.8333, 0.2344], ["Si", 0.5, 1.0, 0.2344], ["Si", 0.6667, 0.3333, 0.2344], ["Si", 0.8333, 0.6667, 0.2344], ["Si", 0.8333, 0.1667, 0.2344], ["C", 0.1667, 0.6667, 0.249], ["C", 0.3333, 0.0, 0.249], ["C", 0.1667, 0.1667, 0.249], ["C", 0.3333, 0.5, 0.249], ["C", 0.5, 0.8333, 0.249], ["C", 0.5, 0.3333, 0.249], ["C", 0.6667, 0.6667, 0.249], ["C", 0.8333, 0.0, 0.249], ["C", 0.6667, 0.1667, 0.249], ["C", 0.8333, 0.5, 0.249], ["C", 0.0, 0.8333, 0.249], ["C", 0.0, 0.3333, 0.249], ["H", 0.1667, 0.6667, 0.2739], ["H", 0.3333, 0.0, 0.2739], ["H", 0.1667, 0.1667, 0.2739], ["H", 0.3333, 0.5, 0.2739], ["H", 0.5, 0.8333, 0.2739], ["H", 0.5, 0.3333, 0.2739], ["H", 0.6667, 0.6667, 0.2739], ["H", 0.8333, 0.0, 0.2739], ["H", 0.6667, 0.1667, 0.2739], ["H", 0.8333, 0.5, 0.2739], ["H", 0.0, 0.8333, 0.2739], ["H", 0.0, 0.3333, 0.2739], ["Hf", 0.9912, 0.2378, 0.8618], ["O", 0.5204, 0.6677, 0.8371], ["O", 0.4813, 0.004, 0.9619], ["Hf", 0.6488, 0.6439, 0.9325], ["Hf", 0.699, 0.792, 0.7633], ["O", 0.4992, 0.1599, 0.9017], ["Hf", 0.8265, 0.0177, 0.9351], ["O", 0.9188, 0.564, 0.8071], ["O", 0.6761, 0.3304, 0.9626], ["Hf", 0.6437, 0.1064, 0.8811], ["O", 0.6627, 0.4805, 0.9075], ["O", 0.6638, 0.146, 0.7314], ["O", 0.8352, 0.6496, 0.6741], ["O", 0.6496, 0.2117, 0.7996], ["O", 0.6475, 0.9651, 0.9081], ["O", 0.3739, 0.127, 0.8498], ["O", 0.6632, 0.4408, 0.8436], ["Hf", 0.2336, 0.1733, 0.8256], ["O", 0.881, 0.5675, 0.733], ["Hf", 0.9973, 0.8918, 0.8777], ["O", 0.0002, 0.5828, 0.9012], ["O", 0.379, 0.9181, 0.7918], ["O", 0.5203, 0.5943, 0.7327], ["O", 0.2794, 0.34, 0.7288], ["Ga", 0.9252, 0.9248, 0.7126], ["O", 0.7843, 0.7447, 0.7229], ["O", 0.1029, 0.7951, 0.8578], ["O", 0.2307, 0.6732, 0.824], ["O", 0.3912, 0.3803, 0.8412], ["Hf", 0.3107, 0.9115, 0.837], ["Hf", 0.812, 0.4387, 0.9292], ["O", 0.8072, 0.9824, 0.7326], ["O", 0.5037, 0.5128, 0.9621], ["O", 0.1564, 0.0015, 0.91], ["O", 0.2099, 0.5894, 0.7298], ["O", 0.6685, 0.847, 0.675], ["O", 0.792, 0.0688, 0.8574], ["Hf", 0.6837, 0.5417, 0.7066], ["Hf", 0.1792, 0.1962, 0.932], ["O", 0.3116, 0.1483, 0.9615], ["Hf", 0.0688, 0.6415, 0.7078], ["O", 0.6877, 0.9414, 0.7892], ["Hf", 0.6891, 0.0163, 0.7006], ["Hf", 0.4374, 0.4145, 0.7628], ["O", 0.3332, 0.6631, 0.674], ["O", 0.8267, 0.8508, 0.9066], ["O", 0.7996, 0.2825, 0.9024], ["Hf", 0.4913, 0.327, 0.8781], ["O", 0.1732, 0.3302, 0.9625], ["Hf", 0.2281, 0.9962, 0.7631], ["Ga", 0.6616, 0.6059, 0.8287], ["O", 0.6198, 0.5774, 0.7867], ["Hf", 0.3433, 0.5281, 0.7039], ["O", 0.6545, 0.3414, 0.6785], ["Hf", 0.5866, 0.0404, 0.7728], ["Ga", 0.9326, 0.6702, 0.7715], ["Hf", 0.3039, 0.5132, 0.8325], ["O", 0.1753, 0.8259, 0.9609], ["Ga", 0.5277, 0.1902, 0.7088], ["O", 0.8214, 0.1571, 0.9635], ["O", 0.1499, 0.8082, 0.6782], ["O", 0.4862, 0.8238, 0.7481], ["O", 0.1921, 0.3421, 0.6757], ["O", 0.1318, 0.3, 0.8244], ["O", 0.3336, 0.3158, 0.9024], ["O", 0.8184, 0.643, 0.9593], ["O", 0.5168, 0.0227, 0.6775], ["O", 0.3312, 0.5384, 0.7851], ["Hf", 0.1738, 0.6677, 0.9342], ["O", 0.9928, 0.5073, 0.961], ["O", 0.1101, 0.0304, 0.7305], ["O", 0.9977, 0.0233, 0.9612], ["O", 0.1559, 0.4766, 0.8686], ["O", 0.0561, 0.0721, 0.8551], ["O", 0.004, 0.4967, 0.6755], ["O", 0.5412, 0.6725, 0.8987], ["O", 0.7953, 0.7693, 0.8504], ["Hf", 0.0453, 0.5759, 0.8538], ["O", 0.507, 0.5123, 0.676], ["O", 0.0168, 0.0248, 0.6763], ["O", 0.6875, 0.8301, 0.9616], ["O", 0.3108, 0.2144, 0.7812], ["O", 0.1354, 0.7669, 0.7567], ["O", 0.4012, 0.0605, 0.739], ["O", 0.5553, 0.3606, 0.7339], ["O", 0.0004, 0.1704, 0.9074], ["Ga", 0.1954, 0.1846, 0.6998], ["O", 0.8367, 0.164, 0.6749], ["O", 0.4972, 0.9303, 0.8544], ["Hf", 0.6454, 0.8267, 0.8686], ["Hf", 0.3033, 0.7074, 0.7699], ["O", 0.2985, 0.8299, 0.9069], ["O", 0.1794, 0.97, 0.8094], ["O", 0.3408, 0.172, 0.6783], ["Ga", 0.7668, 0.3801, 0.8177], ["Hf", 0.3447, 0.0069, 0.9309], ["O", 0.3129, 0.6522, 0.9614], ["O", 0.8855, 0.8101, 0.7784], ["O", 0.8975, 0.3626, 0.8443]]}, "definitions": "The barrier for holes is the channel's valence edge less the insulator's, and that for electrons is the insulator's conduction edge less the channel's. By our own rule, the glass's valence edge passes over one filled level for every 20 anions, which in oxides usually puts it 0.2 to 0.7 eV under the highest, and with nitrogen can put it further. Its conduction edge passes over up to as many empty levels that are spread over fewer than ten atoms.", "run_times": ["r²SCAN and HSE06 on the channel's crystal (8 atoms): 8 s on 16 vCPUs (Intel Xeon).", "melt, quench and vibrations of the glass with PET-MAD, 6 runs (116 atoms): 2,748 to 3,529 s each on 4 vCPUs (AMD EPYC).", "r²SCAN relaxation of the glass in the DFT code, 6 runs (116 atoms): 183 to 1,103 s each on 16 vCPUs (AMD EPYC).", "levels of the glass in the DFT code, once with HSE06 and twice with dielectric-dependent PBE0, 6 runs (116 atoms): 951 to 1,694 s each on 16 vCPUs (AMD EPYC).", "melt and quench of the insulator on the channel with PET-MAD, 10 runs (267 atoms): 1,238 to 2,472 s each on 16 vCPUs (AMD EPYC).", "r²SCAN relaxation of the stack in the DFT code, 10 runs (363 atoms): 192 to 507 s each on 16 vCPUs (AMD EPYC)."]}